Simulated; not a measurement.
{"formula": "CeAl2", "space_group": "Fd-3m", "property": "relaxed structure and ground state", "method": {"name": "LAK", "program": "VASP 6.6.1", "in_general": "The crystal is relaxed with density functional theory in VASP, a plane-wave PAW code, using LAK, a meta-GGA functional, with spin. DFT starts from a learned potential's guess (PET-MAD or PET-OMat) where that lies near the starting structure, and from the starting structure too where the guess goes far. A few collinear magnetic orders are tried wherever a moment survives, and the relaxation keeps the starting symmetry unless such an order lowers it. All this is at 0 K, for perfectly ordered crystals, without zero-point energy, spin–orbit coupling, a Hubbard U or long-range dispersion forces. VASP gives the energies, forces and stresses, and our own optimiser moves the atoms and the cell, with the stress corrected for the finite cutoff."}, "notes": ["Ce's 4f electrons are in the valence. Functionals often place such levels poorly, and we haven't tested LAK on them."], "caution": "Some of these results are doubtful; see the notes after them.", "values": {"volume_Å3_per_atom": 21.93, "density_g_per_cm3": 4.9, "formation_energy_eV_per_atom": -0.529, "band_gap_eV": 0.0, "magnetic_order": "antiferromagnetic", "net_spin_moment_μB_per_formula_unit": 0.0, "largest_atomic_spin_moment_μB": 0.97}, "structure": {"origin_choice": 2, "cell": {"a": 8.074}, "sites": [["Ce", "8a", 0.125, 0.125, 0.125], ["Al", "16d", 0.5, 0.5, 0.5]], "relaxed_in": "LAK", "starting_structure": "a measured one from the Crystallography Open Database", "before_relaxation": {"space_group": "Fd-3m", "origin_choice": 2, "cell": {"a": 8.05}, "sites": [["Ce", "8a", 0.125, 0.125, 0.125], ["Al", "16d", 0.5, 0.5, 0.5]]}}, "measured": ["Measured at an unlisted temperature: a = 8.050 Å (Lees and Coles, Journal of Magnetism and Magnetic Materials 116, 386, 1992; COD 1540243). The relaxed volume is 0.9% larger."], "notes_on_the_results": {"notes": ["Relaxed CeAl₂: space group Fd-3m, 6 atoms in the primitive cell, 21.93 Å³ per atom, 4.90 g/cm³", "Neighbours: Ce has 12 Al at 3.35 Å and 4 Ce at 3.50 Å. Al has 6 Al at 2.85 Å and 6 Ce at 3.35 Å [icosahedron].", "Formation energy: −0.529 eV per atom, from fcc Ce (space group Fm-3m, antiferromagnetic in LAK) and fcc Al (space group Fm-3m).", "Magnetism: undecided, since the states that were compared may fill their orbitals differently. The results here are for the one that ends lowest, which is antiferromagnetic, with no net moment. Spins are opposed in 1/4 of the Ce–Ce pairs at 3.50 Å. The spins form (111) layers 1.2 to 3.5 Å apart, two up and two down. The moments within atomic spheres, whose radii are about 0.4 of each atom's shortest bond and so grow with it, are Ce ±0.97 μB.", "This is the lowest state found from six collinear starts. On the structure relaxed from parallel spins, rougher runs with fewer k-points give the states these energies in meV per Ce, by the share of Ce–Ce pairs that are opposed: this order (1/4 at 3.48 Å), −79; half at 3.48 Å, −77; 3/4 at 3.48 Å, −0.3; parallel, 0; all at 3.48 Å, +92. With each relaxed and with the full k-points, this state lies 92 meV per Ce below parallel spins. The list leaves out the state without moments, which lies at +172.", "In our runs on such 4f spins, the parallel order and the best opposed one mostly lie within a few meV, so a difference this large probably comes from another filling of the 4f orbitals. It isn't counted as a coupling of the spins, and the order is in doubt.", "This order shifts atoms by up to 0.03 Å, which is averaged out in the structure above.", "Band gap (LAK): none, so it is a metal. The density of states at the Fermi level, averaged over about 0.1 eV, is 1.05 per eV per atom."], "on_the_method": {"caveats": ["In our runs on such 4f spins, the parallel order and the best opposed one mostly lie within a few meV, so a difference this large probably comes from another filling of the 4f orbitals. It isn't counted as a coupling of the spins, and the order is in doubt."]}}, "run_times": {"this_calculation": ["VASP, LAK single point, 9 runs: from 70 s (6 atoms, 4×4×4 k-mesh, spin-polarised, light settings) to 16 min (12 atoms, 108 k-points, spin-polarised, light settings) on 4 vCPUs, summing to 52 min.", "VASP, LAK single point, 2 runs (12 atoms, 256 k-points, spin-polarised): 10 to 12 min each on 16 vCPUs (AMD EPYC).", "The learned potential PET-OMat, finite-difference Hessian to precondition DFT's relaxation, 3 runs: from 8 s (12 atoms) to 9 s (6 atoms) on 4 vCPUs (AMD EPYC), summing to 25 s.", "VASP, LAK relaxation, 3 runs (spin-polarised, 4 steps): from 10 min (6 atoms, 6×6×6 k-mesh) to 33 min (12 atoms, 72 k-points) on 16 vCPUs (AMD EPYC), summing to 59 min.", "VASP, LAK single point with band energies (12 atoms, 256 k-points, bands at 68 k-points, spin-polarised): 18 min on 16 vCPUs (AMD EPYC).", "Together these used 30 vCPU-hours."]}}